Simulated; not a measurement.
{"formula": "CdReF6", "space_group": "R-3", "property": "magnetic ordering temperature, exchange couplings and magnons", "method": {"name": "r²SCAN fit to collinear orders' energies, with a classical Monte Carlo", "program": "The DFT code and UppASD 6.0.2", "known_error": "On insulators in our tests, it came within a quarter of the measured ordering temperature for 8 of 17, and was mostly too high."}, "notes": ["These values belong to the calculated collinear order, which may well not be the real one, and another order would have others.", "The couplings are from the energies of collinear orders, with the relaxed crystal held. 18 runs were made, in cells of up to 32 atoms. The k-meshes have 24 to 49 points.", "The model leaves out anisotropy, which can hold a collinear order against a small gain.", "The Curie–Weiss temperature is much rougher than an ordering temperature, and can have the wrong sign where couplings compete.", "A coupling's neighbours are the number of such pairs that an atom of its first site has, on average.", "With the same couplings, quantum spins S would have mean-field and Curie–Weiss temperatures (S + 1)/S times as large as these classical ones.", "The values leave out spin–orbit coupling.", "The remaining notes are on the crystal's structure and ground state.", "With spin–orbit coupling a gap in r²SCAN is usually too narrow, so it needn't be nearer the real one than the gap without.", "The magnetic orders were compared without spin–orbit coupling, which is strong on Re, and can change which is lowest.", "r²SCAN can choose the wrong magnetic order, or give one to a crystal that really has none."], "caution": "Some of these results are doubtful; see the notes after them.", "structure": {"cell": {"a": 5.205, "c": 14.893}, "sites": [["Cd", "3a", 0, 0, 0], ["Re", "3b", 0, 0, 0.5], ["F", "18f", 0.0069, 0.3075, 0.5776]], "relaxed_in": "r²SCAN", "starting_structure": "a calculated one, made by putting other elements into a structure from the Materials Project or the Crystallography Open Database and relaxing it with the learned potential PET-OMat"}, "values": {"neel_temperature_K": null, "mean_field_temperature_K": null, "curie_weiss_temperature_K": -4.0, "model_keeps_the_order": false, "magnon_bandwidth_meV": null, "mean_spins_with_what_they_induce_μB": {"Re": 3.0}, "chief_couplings": [{"pair": "Re–Re", "distance_Å": 5.21, "neighbours": 6, "spins": "67% opposed", "J_meV": -0.18}, {"pair": "Re–Re", "distance_Å": 5.8, "neighbours": 6, "spins": "33% opposed", "J_meV": 0.01}, {"pair": "Re–Re", "distance_Å": 9.02, "neighbours": 6, "spins": "67% opposed", "J_meV": 0.0}, {"pair": "Re–Re", "distance_Å": 9.37, "neighbours": 6, "spins": "33% opposed", "J_meV": 0.0}]}, "ground_state": {"method": "r²SCAN", "program": "dft", "energy_above_hull_meV_per_atom": 0, "magnetic_order": "antiferromagnetic"}, "notes_on_the_results": {"notes": ["They are fitted to E = −Σ J e·e over pairs of unit vectors, so a positive J favours parallel spins. There are 6 couplings, out to 9.4 Å, which take in those of longer bonds. Of the couplings, 2 are too small to tell from none, and taken as none. The fit misses the energies by 0.00 meV per spin, where those energies span 0.79 meV per spin.", "All of one atom's couplings add up to: Re +0.40 meV. In such a sum each counts as positive where it favours this order. In the model, parallel spins lie 0.71 meV per spin above this order, with the structure held.", "Cooled in UppASD, the model ends in a spiral or canted state, 0.08 meV per spin below this order. That gain is 27.7% of the cooled state's energy. In that state the Re–Re pairs at 5.21 Å that are parallel in this order have a mean cosine of −0.50, and the Re–Re pairs at 5.21 Å that are opposed in this order have a mean cosine of −0.50.", "In a classical Monte Carlo (UppASD) the cooled state orders at 0.62 K, against 2.1 K in mean field. Since that state isn't the collinear order that was calculated, neither of its temperatures is given as a value. In one direction its order has next to no stiffness, since its layers or chains are hardly coupled or since couplings cancel, and a lone layer or chain of such spins never quite orders. So the Monte Carlo's figure is only an estimate: the temperature at which the order spreads across the finite sample that was simulated, or across one of its layers. Whether and where the real crystal orders would depend on its anisotropy and on quantum fluctuations, which are left out.", "The remaining notes are on the crystal's structure and ground state.", "Without a U, the gap in r²SCAN of a compound with moments on an open d shell can be several times too narrow."]}, "run_times": {"this_property": ["r²SCAN single point, 16 runs (spin-polarised): from 6 s (16 atoms, 48 k-points) to 27 s (32 atoms, 24 k-points) on 16 vCPUs, summing to 3.4 min.", "r²SCAN single point, 2 runs (16 atoms, 49 k-points, spin-polarised): 11 to 15 s each on 4 vCPUs (Intel Xeon).", "UppASD, classical Heisenberg Monte Carlo temperature scan with the model's ground state (2 spins and 24 couplings per cell, supercells of some thousands of spins): 47 s on 16 vCPUs (Intel Xeon).", "Together these used 69 vCPU-minutes."]}}